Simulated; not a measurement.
{"material": "amorphous Hf₃₁Zr₂₉La₂₁Nb₁₉ oxide", "nominal_atomic_percent": {"Hf": 10.37, "La": 7.02, "Nb": 6.35, "O": 66.56, "Zr": 9.7}, "how_its_cells_were_made": "The learned potential PET-MAD-S 1.6 cooled 6 melts of about 101 atoms (starting temperature 4200 to 4500 K) at 93 to 99 K/ps, with its pressure corrected to DFT's, to 45% of their starting temperature, and then to 300 K in a few ps. VASP, in r²SCAN+rVV10 without spin, then relaxed each glass's atoms and volume at 0 K. Springs kept the hot anions from pairing. So fast a quench leaves more disorder than a real glass has, and the composition may really crystallise or unmix.", "cell": "Number 2 of 6. One cell's values scatter about the glass's.", "atoms_in_the_cell": {"Hf": 11, "La": 8, "Nb": 6, "O": 69, "Zr": 10}, "structure": {"method": "A learned potential's quench, last relaxed in r²SCAN+rVV10 by our DFT code.", "cubic_cell_side_angstrom": 11.331, "positions_angstrom": {"Hf": [[9.31, 10.9, 9.36], [5.88, 0.22, 2.7], [7.11, 1.3, 11.04], [6.72, 8.9, 8.74], [10.42, 3.28, 3.21], [1.86, 6.88, 6.21], [10.33, 2.32, 6.8], [5.37, 3.78, 1.11], [1.07, 8.92, 9.22], [6.18, 6.86, 0.44], [8.67, 0.18, 4.3]], "La": [[3.46, 6.52, 9.95], [3.3, 9.69, 1.32], [9.97, 8.65, 6.62], [3.16, 3.74, 7.23], [8.0, 6.45, 3.46], [6.78, 0.92, 7.12], [3.92, 6.35, 3.22], [4.64, 9.69, 5.3]], "Nb": [[0.18, 6.39, 3.64], [2.13, 0.74, 5.77], [5.61, 3.49, 4.52], [0.13, 8.27, 1.35], [3.38, 1.64, 11.1], [5.2, 6.58, 6.32]], "O": [[3.78, 0.94, 1.78], [4.2, 3.88, 2.99], [1.1, 6.91, 9.67], [1.57, 10.81, 8.49], [4.44, 4.91, 5.31], [10.43, 0.65, 8.06], [1.05, 0.74, 2.49], [3.1, 1.59, 9.17], [6.13, 5.47, 2.07], [7.95, 9.49, 10.34], [6.27, 11.16, 0.75], [8.99, 3.73, 7.2], [7.36, 3.14, 0.47], [5.13, 5.15, 11.05], [0.93, 6.59, 1.76], [6.09, 2.24, 3.0], [10.31, 5.17, 4.24], [10.26, 2.72, 0.87], [10.18, 7.6, 2.84], [2.83, 2.11, 4.68], [8.75, 1.27, 5.98], [7.17, 4.38, 4.68], [0.93, 3.61, 2.64], [3.61, 6.25, 7.46], [1.9, 5.85, 4.33], [3.16, 8.85, 9.19], [10.18, 6.23, 8.08], [3.31, 3.29, 0.82], [8.66, 6.92, 5.67], [11.08, 11.31, 10.41], [8.88, 0.3, 0.19], [5.69, 8.29, 7.04], [1.43, 1.97, 7.13], [5.62, 10.64, 8.54], [3.51, 7.68, 5.33], [1.03, 8.33, 7.3], [7.83, 1.11, 9.24], [8.2, 10.12, 7.72], [7.75, 10.7, 2.68], [9.86, 8.2, 0.28], [9.85, 10.0, 4.6], [9.12, 4.67, 2.2], [10.93, 2.83, 5.04], [5.68, 7.77, 10.05], [10.5, 10.18, 1.82], [7.29, 8.09, 1.61], [9.76, 1.29, 3.06], [5.24, 2.19, 10.87], [6.37, 5.49, 7.28], [1.21, 5.12, 6.99], [1.42, 1.61, 11.24], [4.81, 9.93, 3.05], [5.84, 7.09, 4.57], [7.98, 6.06, 11.02], [11.16, 3.06, 8.79], [0.33, 0.24, 5.49], [2.39, 4.47, 9.3], [10.33, 9.0, 9.06], [4.23, 7.49, 1.1], [1.37, 9.02, 2.71], [3.66, 11.06, 10.82], [1.28, 9.02, 0.02], [5.36, 2.55, 6.1], [8.03, 7.33, 8.43], [2.41, 10.57, 4.55], [6.54, 0.02, 4.81], [0.26, 7.64, 5.06], [3.67, 0.06, 6.76], [10.39, 5.33, 10.51]], "Zr": [[0.46, 5.03, 8.93], [9.07, 4.3, 0.33], [9.44, 7.1, 9.88], [0.83, 1.3, 9.17], [3.62, 10.75, 8.81], [2.54, 2.49, 2.66], [8.42, 5.61, 7.1], [8.41, 9.67, 1.05], [0.41, 10.53, 3.7], [10.9, 0.83, 0.95]]}}, "density": {"method": "The volume that VASP's r²SCAN+rVV10 gave after the learned potential's quench.", "known_error": "It was 4% from the measured density (root mean square) in 45 oxide glasses and dense films.", "g_per_cm3": 6.45}, "thermal_conductivity": {"method": "Calculated by the harmonic theory of Allen and Feldman, in r²SCAN+rVV10 without spin, by our plane-wave PAW DFT code. That relaxed the cell's atoms again at its volume, to 0.003 eV/Å, and found its force constants by perturbation theory, at 500 eV and Γ. They were interpolated to 4×4×4 wavevectors, with the long-ranged forces of the Born charges. A mode's diffusivity sums its couplings to the others by the heat flux, and we gave that sum's delta function a Gaussian's standard deviation of 1 meV, which is four spacings of the lower half of the modes. The modes have Bose–Einstein statistics, and the structure is frozen at every temperature. Anharmonicity, the long free paths of sound waves, any electrons' heat and a film's interfaces are left out.", "known_error": "It usually reads low, and it failed its check on films. For about 55 bulk oxide glasses at room temperature, it gave a median 0.8 of the measured value, and 0.65 to 1.1 for eight in ten. About a quarter of those were measured as diffusivities, which we multiplied by our own heat capacities. For 19 oxide and nitride films the median was 0.8 too, but that range was 0.5 to 1.6, and it predicted the changes between one laboratory's films no better than assuming none. In–Zn and In–Ga–Zn oxides read 0.45 to 0.75, and no oxide of Hf or Zr could be checked. Other temperatures are nearly unchecked, and the cold values can be much lower still, as Si₃N₄'s was at 100 K.", "at_300_k_w_per_m_k": 0.77, "along_x_y_and_z_at_300_k_w_per_m_k": [0.759, 0.762, 0.789], "by_temperature_w_per_m_k": {"100 K": 0.399, "150 K": 0.54, "200 K": 0.644, "250 K": 0.717, "300 K": 0.77, "400 K": 0.835, "500 K": 0.872, "600 K": 0.894}}, "dielectric_response": {"method": "Perturbation theory in r²SCAN+rVV10 by our DFT code, on a shifted 2×2×2 mesh, with the ions' part from the harmonic modes at Γ. One soft mode can dominate that part in a cell.", "known_error": "These weren't themselves checked against measurements. In 356 oxide cells both constants were a median 2% above those of a method in VASP, whose static constant erred by about 25% against measured oxides. That one was 1.6 to 1.8 times too high for five of nine films with much La or Zr, and only 0.4 to 0.6 of the four highest measured constants, those of Nb₂O₅, SrTa₂O₆, LaLuO₃ and a bismuth borate.", "electronic_dielectric_constant": 4.29, "static_dielectric_constant": 23.1, "mean_born_charges_e": {"Hf": 4.99, "La": 4.31, "Nb": 5.52, "O": -2.51, "Zr": 5.05}}, "run_times": ["r²SCAN+rVV10 relaxation, perturbation theory with a field and Allen–Feldman sums in our DFT code (104 atoms): 780 s on 16 vCPUs (AMD EPYC)."]}